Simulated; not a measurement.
{"material": "amorphous SiO₂/largely crystalline HfO₂ with an oxide layer of 75% Ba and 25% Mg", "family": "dipole layers between amorphous silica and largely crystalline hafnia", "design": {"dopant": "Ba", "codopant": "Mg", "share": 25}, "added_cations_1e14_per_cm2": {"Ba": 5.44, "Mg": 1.81}, "method": "Learned potentials made this structure. NEP89 quenched the two films, and PET-MAD relaxed them, and then, with every mass set to 25 u, melted the middle of the stack at 5000 K, held it at 3200 K for 4.5 ps, cooled it to 1400 K in 9 ps and then to 100 K, and relaxed it. r²SCAN at 500 eV (PAW, Γ point, dipole correction) then relaxed it for up to 12 steps, towards 0.12 eV/Å. Atoms tagged 0 stayed where the potentials put them, and those tagged 2 moved as one body. The undoped stacks' and crystalline oxides' values were calculated beforehand in the DFT code, with the same PAW files. A threshold shift is the vacuum step of a blank, which is the same stack with a layer of HfO₂, less this stack's.", "check_against_measurements": "This method missed its check: for six elements, differences between mean shifts were 0.32 V off, where 0.25 was allowed and predicting no change gives 0.44. That supports a large change's direction, and not its size. The other quantities are unchecked. No measured shift was compared for Ba.", "limits": "There is no silicon channel, gate metal or fixed charge, and the layer was put at the interface by hand. The potentials have no explicit long-range electrostatics. PET-MAD's energies favour large dipoles more than r²SCAN's do, so it probably exaggerates differences between layers. The slab's free faces can set its gap. The melt's height is fixed by an assumed volume for each oxide, which the added thickness mostly repeats.", "note": "This is one small glass. Its step scatters from glass to glass by 0.6 to 1.2 V, depending on the layer, so only the mean of many is a prediction. A state's shares are as the DFT code divides it among the atoms, and another division would give other shares.", "zero_of_the_shifts": "The blank only adds HfO₂ to HfO₂, which should shift nothing, yet its vacuum step lies 0.26 ± 0.05 V from that of the stack with no layer, for an unknown cause. So the zero of these shifts is unsure by about that much, and those from the blank were mostly more negative than the measured ones.", "threshold_shift_of_all_cells_V": {"mean": -1.314, "standard_error": 0.082, "cells": 126, "mean_from_the_stack_with_no_layer": -1.048}, "r2SCAN": {"vacuum_step_hafnia_less_silica_eV": -1.297, "slab_gap_eV": 4.019, "highest_filled_state_shares": {"O": 0.93, "Si": 0.0, "Hf": 0.02, "Ba": 0.04, "Mg": 0.01}, "lowest_empty_state_shares": {"O": 0.44, "Si": 0.0, "Hf": 0.54, "Ba": 0.01, "Mg": 0.0}, "threshold_shift_V": -0.296, "largest_force_left_eV_per_angstrom": 0.095, "dopants": {"Ba": {"effective_coordination_number": 5.46, "oxygen_bond_angstrom": 2.702, "share_of_its_oxygens_on_Si": 0.48, "share_of_its_oxygens_on_Hf": 0.56}, "Mg": {"effective_coordination_number": 4.66, "oxygen_bond_angstrom": 2.073, "share_of_its_oxygens_on_Si": 0.0, "share_of_its_oxygens_on_Hf": 1.0}}, "Si_O_Si_bridges": 45, "oxygens_on_one_Si": 6, "O_O_bonds": 0}, "structure_from_the_learned_potentials": {"cell_angstrom": [10.5, 10.5, 29.0], "elements": "O O O Si O Si O Si O O O Si Si O Si O Si O O Si O O O Si Si O O O Si Si O Si O Si O Si O Si O Si O O Si O Si O O O O Si O O O O O O O O O O Si O Si O Si O O O O O Si O O O O O Hf O Hf Hf Hf Hf O O O O Hf O O Hf O O Hf O O Hf O O Hf O O O Hf O O O O Hf O Hf Hf O O O Hf O Hf O Hf O Hf O O Hf O O O O O O O O O O Hf Hf O Hf O Hf O O Hf O O O Ba O Ba O O Ba O Ba Mg Ba Mg Ba O O", "tags": "0001011001011100000101101101110001101010100110110100101011000011010100011111211122112121222222122211211121212212221112121112222121121121221221121111111111111111", "positions_angstrom": [[5.747, 2.725, 7.549], [1.735, 3.892, 5.58], [0.318, 4.396, 7.727], [6.152, 3.216, 9.055], [6.294, 5.914, 7.409], [3.396, 3.594, 10.16], [2.545, 4.524, 9.133], [0.259, 4.372, 6.099], [9.318, 0.576, 5.318], [8.394, 5.764, 12.478], [5.131, 6.697, 5.313], [0.437, 8.988, 11.887], [1.012, 4.975, 9.042], [0.493, 2.417, 12.054], [8.843, 1.992, 5.979], [10.344, 5.91, 5.696], [7.461, 5.685, 8.511], [9.013, 8.357, 5.958], [1.593, 8.544, 7.682], [6.092, 9.087, 11.291], [6.5, 4.325, 5.358], [5.578, 8.87, 9.76], [10.121, 10.397, 12.227], [5.953, 2.95, 5.96], [1.489, 8.099, 9.229], [4.898, 9.167, 12.349], [3.918, 0.04, 8.545], [0.245, 4.31, 10.307], [9.84, 6.233, 13.071], [4.227, 8.944, 8.884], [9.634, 3.344, 5.489], [9.035, 6.769, 6.16], [1.346, 0.962, 8.351], [0.97, 3.955, 11.709], [5.785, 1.754, 12.757], [6.416, 5.857, 5.779], [0.522, 8.914, 10.24], [2.049, 9.017, 6.2], [6.531, 2.038, 10.073], [10.226, 0.905, 8.382], [7.26, 6.28, 10.004], [4.352, 7.884, 7.652], [3.193, 3.701, 6.308], [0.985, 6.575, 9.215], [7.082, 6.381, 11.644], [0.735, 9.336, 5.342], [3.006, 8.341, 9.815], [5.759, 5.887, 12.358], [9.304, 1.963, 7.548], [6.835, 1.528, 11.574], [8.743, 6.346, 7.733], [9.842, 10.011, 7.655], [0.516, 5.118, 12.754], [4.4, 3.028, 5.395], [7.204, 8.016, 11.827], [3.531, 5.275, 6.789], [4.939, 4.039, 9.794], [3.21, 2.041, 10.19], [7.236, 1.981, 5.644], [2.794, 10.474, 6.307], [9.833, 9.723, 6.055], [7.792, 6.409, 5.205], [9.823, 1.357, 11.525], [8.386, 1.926, 12.02], [3.943, 6.858, 6.415], [9.829, 1.132, 9.932], [7.516, 4.09, 8.828], [1.867, 8.989, 12.565], [2.828, 7.73, 5.602], [3.059, 2.506, 7.43], [2.815, 0.906, 7.66], [7.022, 10.416, 11.36], [2.21, 2.993, 20.112], [3.903, 2.598, 17.999], [9.821, 6.295, 14.684], [5.733, 0.603, 16.059], [0.512, 5.613, 23.365], [1.658, 3.973, 16.269], [5.686, 3.802, 18.311], [0.448, 1.405, 19.639], [2.263, 8.278, 22.26], [7.511, 5.614, 23.365], [9.146, 1.974, 15.531], [7.063, 5.256, 18.698], [7.513, 6.866, 21.781], [9.38, 5.675, 19.76], [9.261, 8.277, 22.263], [5.604, 2.779, 20.126], [7.51, 4.142, 21.977], [5.759, 3.026, 22.267], [0.511, 9.393, 21.977], [9.26, 4.466, 23.792], [7.513, 0.362, 23.371], [7.509, 1.616, 21.789], [0.122, 7.964, 17.792], [0.512, 0.361, 23.371], [5.766, 9.715, 23.792], [2.262, 4.464, 23.794], [0.429, 1.99, 16.248], [9.413, 4.961, 16.947], [7.514, 9.395, 21.974], [4.349, 8.333, 17.91], [7.643, 6.922, 19.684], [0.413, 2.909, 18.194], [5.756, 1.658, 23.743], [6.299, 8.326, 15.632], [2.26, 6.906, 23.732], [0.448, 6.998, 19.582], [5.761, 6.909, 23.735], [4.01, 5.614, 23.363], [2.341, 3.925, 18.352], [4.008, 4.141, 21.974], [9.259, 9.713, 23.795], [9.263, 1.656, 23.743], [0.705, 5.82, 16.228], [9.207, 0.319, 19.693], [6.063, 9.44, 17.227], [2.259, 1.654, 23.745], [9.265, 9.494, 18.219], [5.759, 4.468, 23.789], [4.061, 1.3, 19.674], [4.078, 5.204, 18.731], [2.269, 0.442, 19.477], [2.259, 3.024, 22.27], [0.511, 6.866, 21.779], [4.012, 6.866, 21.779], [2.264, 9.712, 23.79], [5.797, 7.706, 20.17], [9.264, 6.907, 23.737], [0.237, 0.385, 17.569], [2.261, 7.847, 20.063], [0.511, 1.614, 21.788], [1.389, 5.71, 18.318], [7.58, 8.167, 18.146], [9.259, 3.026, 22.268], [4.044, 7.137, 19.431], [4.008, 1.615, 21.787], [5.764, 8.278, 22.26], [9.305, 8.19, 20.102], [4.014, 0.361, 23.37], [4.016, 9.394, 21.976], [9.415, 2.857, 20.214], [8.968, 4.052, 18.631], [0.511, 4.141, 21.977], [1.906, 1.148, 15.29], [2.057, 6.96, 15.462], [4.246, 2.435, 15.098], [2.624, 4.094, 11.644], [7.408, 10.021, 14.099], [5.978, 3.757, 16.363], [7.504, 2.647, 18.265], [3.495, 6.988, 13.02], [5.633, 0.246, 19.09], [3.189, 0.628, 12.15], [7.372, 1.328, 19.811], [7.3, 5.934, 15.539], [7.437, 1.75, 16.508], [2.222, 9.289, 16.599], [7.964, 10.376, 17.033], [10.108, 7.697, 12.429]]}, "structure_after_r2SCAN": {"cell_angstrom": [10.5, 10.5, 29.0], "elements": "O O O Si O Si O Si O O O Si Si O Si O Si O O Si O O O Si Si O O O Si Si O Si O Si O Si O Si O Si O O Si O Si O O O O Si O O O O O O O O O O Si O Si O Si O O O O O Si O O O O O Hf O Hf Hf Hf Hf O O O O Hf O O Hf O O Hf O O Hf O O Hf O O O Hf O O O O Hf O Hf Hf O O O Hf O Hf O Hf O Hf O O Hf O O O O O O O O O O Hf Hf O Hf O Hf O O Hf O O O Ba O Ba O O Ba O Ba Mg Ba Mg Ba O O", "tags": "0001011001011100000101101101110001101010100110110100101011000011010100011111211122112121222222122211211121212212221112121112222121121121221221121111111111111111", "positions_angstrom": [[5.747, 2.725, 7.549], [1.735, 3.892, 5.58], [0.318, 4.396, 7.727], [6.178, 3.182, 9.044], [6.294, 5.914, 7.409], [3.393, 3.567, 10.133], [2.573, 4.556, 9.128], [0.259, 4.372, 6.099], [9.318, 0.576, 5.318], [8.472, 5.786, 12.449], [5.131, 6.697, 5.313], [0.48, 9.021, 11.82], [1.03, 4.986, 9.03], [0.465, 2.484, 12.067], [8.843, 1.992, 5.979], [10.344, 5.91, 5.696], [7.461, 5.685, 8.511], [9.013, 8.357, 5.958], [1.593, 8.544, 7.682], [6.057, 9.064, 11.279], [6.5, 4.325, 5.358], [5.627, 8.876, 9.712], [10.205, 10.448, 12.183], [5.953, 2.95, 5.96], [1.528, 8.104, 9.218], [4.787, 9.11, 12.221], [3.918, 0.04, 8.545], [0.262, 4.323, 10.291], [9.91, 6.341, 12.979], [4.255, 8.95, 8.876], [9.634, 3.344, 5.489], [9.035, 6.769, 6.16], [1.346, 0.962, 8.351], [0.989, 3.99, 11.694], [5.681, 1.873, 12.497], [6.416, 5.857, 5.779], [0.598, 9.002, 10.185], [2.049, 9.017, 6.2], [6.625, 1.936, 9.939], [10.226, 0.905, 8.382], [7.277, 6.286, 9.996], [4.352, 7.884, 7.652], [3.193, 3.701, 6.308], [0.992, 6.589, 9.242], [7.12, 6.345, 11.632], [0.735, 9.336, 5.342], [3.046, 8.308, 9.805], [5.865, 5.73, 12.366], [9.304, 1.963, 7.548], [6.832, 1.501, 11.482], [8.743, 6.346, 7.733], [9.842, 10.011, 7.655], [0.576, 5.205, 12.705], [4.4, 3.028, 5.395], [7.145, 7.977, 11.828], [3.531, 5.275, 6.789], [4.957, 3.962, 9.815], [3.122, 2.035, 10.139], [7.236, 1.981, 5.644], [2.794, 10.474, 6.307], [9.833, 9.723, 6.055], [7.792, 6.409, 5.205], [9.835, 1.409, 11.512], [8.367, 1.902, 11.984], [3.943, 6.858, 6.415], [9.845, 1.167, 9.926], [7.516, 4.09, 8.828], [1.845, 8.91, 12.594], [2.828, 7.73, 5.602], [3.059, 2.506, 7.43], [2.815, 0.906, 7.66], [7.006, 10.378, 11.396], [2.589, 2.785, 19.629], [4.281, 2.445, 17.54], [9.961, 6.566, 14.566], [6.015, 0.45, 15.666], [0.888, 5.44, 22.881], [2.028, 3.887, 15.873], [6.052, 3.638, 17.892], [0.832, 1.233, 19.17], [2.638, 8.104, 21.776], [7.886, 5.441, 22.881], [9.428, 1.721, 15.037], [7.443, 5.103, 18.188], [7.888, 6.693, 21.297], [9.746, 5.526, 19.231], [9.637, 8.104, 21.779], [5.966, 2.626, 19.668], [7.885, 3.969, 21.493], [6.134, 2.853, 21.783], [0.886, 9.219, 21.493], [9.635, 4.293, 23.308], [7.888, 0.188, 22.887], [7.885, 1.442, 21.305], [0.459, 7.687, 17.251], [0.887, 0.188, 22.887], [6.141, 9.541, 23.308], [2.637, 4.291, 23.31], [0.694, 1.899, 15.761], [9.828, 4.572, 16.388], [7.889, 9.222, 21.49], [4.645, 8.194, 17.443], [8.006, 6.764, 19.189], [0.787, 2.708, 17.731], [6.132, 1.485, 23.259], [6.616, 8.193, 15.233], [2.635, 6.733, 23.248], [0.813, 6.849, 19.151], [6.136, 6.736, 23.251], [4.385, 5.44, 22.879], [2.701, 3.766, 17.84], [4.383, 3.967, 21.491], [9.635, 9.54, 23.311], [9.638, 1.483, 23.259], [0.956, 5.844, 15.952], [9.59, 0.141, 19.209], [6.366, 9.318, 16.804], [2.634, 1.481, 23.262], [9.626, 9.345, 17.719], [6.134, 4.295, 23.305], [4.388, 1.155, 19.204], [4.458, 5.061, 18.224], [2.63, 0.25, 18.951], [2.634, 2.85, 21.786], [0.886, 6.692, 21.296], [4.387, 6.693, 21.295], [2.639, 9.538, 23.306], [6.159, 7.537, 19.67], [9.639, 6.734, 23.253], [0.568, 0.203, 17.024], [2.624, 7.705, 19.602], [0.886, 1.44, 21.304], [1.766, 5.548, 17.954], [7.948, 8.0, 17.66], [9.635, 2.853, 21.784], [4.394, 6.984, 18.945], [4.384, 1.442, 21.304], [6.139, 8.104, 21.776], [9.678, 8.041, 19.61], [4.389, 0.188, 22.886], [4.391, 9.22, 21.492], [9.814, 2.697, 19.74], [9.344, 3.858, 18.155], [0.887, 3.968, 21.494], [2.167, 1.08, 14.78], [2.362, 6.78, 15.052], [4.511, 2.427, 14.739], [2.641, 4.095, 11.616], [8.019, 9.803, 13.891], [6.404, 3.506, 15.958], [7.875, 2.472, 17.852], [3.531, 6.838, 12.694], [5.97, 0.081, 18.682], [3.144, 0.583, 12.107], [7.73, 1.114, 19.335], [7.461, 5.802, 15.226], [7.689, 1.678, 16.046], [2.567, 9.201, 16.038], [8.275, 10.261, 16.638], [10.026, 7.774, 12.229]]}, "run_times": ["melt and quench of 2 cells with the learned potential PET-MAD, 64 runs (160 atoms): 1,938 to 5,224 s each on 4 vCPUs (AMD EPYC, Intel Xeon).", "r²SCAN relaxation, 127 runs (160 atoms): 118 to 1,087 s each on 16 vCPUs (AMD EPYC, Intel Xeon).", "HSE06 single point, 4 runs (160 atoms): 480 to 941 s each on 16 vCPUs (AMD EPYC, Intel Xeon)."]}